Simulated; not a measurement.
{"material": "In₀.₀₆₂₅Al₀.₉₃₇₅N/Al₀.₇₅Ga₀.₂₅N on In₀.₀₆₂₅Al₀.₉₃₇₅N(0001)", "family": "junctions of wurtzite nitrides and oxides", "design": {"substrate": "In0.0625Al0.9375N", "face": "0001", "first": "In0.0625Al0.9375N", "second": "Al0.75Ga0.25N"}, "junction": "In₀.₀₆₂₅Al₀.₉₃₇₅N/Al₀.₇₅Ga₀.₂₅N on In₀.₀₆₂₅Al₀.₉₃₇₅N(0001)", "substrate": "In0.0625Al0.9375N", "face": "0001", "method": "VASP. Each layer is strained to the substrate's lattice and relaxed in r²SCAN+rVV10. Its band edges are HSE06's, plus the shift that spin–orbit coupling gives the valence edge in r²SCAN. A superlattice of the two, relaxed in r²SCAN, lines them up. An alloy's conduction edge is the centre of its lowest unfolded valley.", "check_against_measurements": {"summary": "Against ten measured wurtzite junctions, all with GaN or ZnO as one side, changes in the barrier for holes were worse than predicting none. That comes from ScAlN on GaN, which missed a second-hand value (Jin et al., 2020, as quoted by Lonergan et al., 2026) by 0.79 eV. Our DFT code gives the same barrier within 0.01, and the cause is unchecked. Scandium was left out of these rules after that was seen. The other nine missed by 0.07 on average, where their measured barriers average only 0.11 and none is over 0.25, so they miss the bar too. Of four barriers for electrons, two came out at about half the measured value, and one at over twice it. Larger barriers are unchecked, and the gaps weren't scored.", "properties": {"barrier for electrons": {"bar": "missed, with only four measured junctions against the six needed, which were 0.18 eV off on barriers that average 0.33", "least_change_taken_as_resolved": "0.35 eV"}, "barrier for holes": {"bar": "missed, with an error in a change of 0.25 eV, or 0.09 without one junction with scandium, where predicting no change has 0.17 and the bar is half of that", "least_change_taken_as_resolved": "0.35 eV"}}, "failed": {"barrier for holes, counting one junction with scandium, which was then left out of the family": "an error in a change of 0.25 eV, against a bar of 0.09 and 0.17 for predicting no change"}}, "limits": "The atoms are at rest and the interfaces abrupt. Each layer is taken as coherent and uniform, whether or not it could be grown so. This method's gaps are mostly too small, by up to about 0.3 eV in cubic III–V compounds, 0.5 in cubic II–VI ones and 0.9 in ZnO, so it can close a narrow gap that is really open. On this polar face the layers' polarisation gives them fields. The barriers are the steps at the interfaces, without those. An alloy's small cell can split its top valence bands without any strain, which lifts its valence edge. The small cell also mixes the valleys, so the conduction edge can lie 0.3 eV above the cell's lowest level, and is then uncertain by about 0.1. The line-up is the mean over two cuts of the alloy's cell, of which the first is shown.", "definition": "A barrier is the step in energy that a carrier meets in passing from the first layer into the second, as the mean of the superlattice's two interfaces. For electrons it is the second layer's conduction edge less the first's, and for holes the first layer's valence edge less the second's.", "barriers_eV": {"HSE06": {"electrons": -0.017, "holes": -0.066}, "HSE06 with spin–orbit coupling": {"electrons": -0.017, "holes": -0.053}}, "alignment_as_calculated": "of type I, with both carriers in the second layer, though its smaller barrier is near enough to zero for the method's error to change the type", "fields_along_0001_in_the_superlattices_layers_MV_per_cm": [0.3, -0.6], "first_layer": {"material": "In0.0625Al0.9375N", "cell": "one special quasirandom structure of 32 atoms", "unstrained_a_by_Vegards_law_A": 3.129, "mean_strain_in_plane_percent": 0.0, "strain_along_growth_axis_percent": 0.12, "mean_tensile_stress_in_plane_GPa": 0.1, "mean_bond_lengths_A": {"Al–N": 1.895, "In–N": 2.082}, "band_gap_eV": {"HSE06": 4.96, "HSE06 with spin–orbit coupling": 4.946}, "HSE06_valleys_above_conduction_edge_eV": {"Γ": [0.0], "U": [1.08, 1.08, 1.08], "K": [1.26], "M": [1.94, 1.94, 1.94]}, "r2SCAN_splitting_of_top_two_valence_bands_by_strain_and_the_cells_low_symmetry_eV": 0.029, "structure_before_relaxing": {"cell_A": [[6.258, 0.0, 0.0], [-3.129, 5.42, 0.0], [0.0, 0.0, 10.034]], "symbols": ["In", "N", "Al", "N", "Al", "N", "Al", "N", "Al", "N", "Al", "N", "Al", "N", "Al", "N", "Al", "N", "Al", "N", "Al", "N", "Al", "N", "Al", "N", "Al", "N", "Al", "N", "Al", "N"], "positions_A": [[-0.0, 1.807, 1.254], [-0.0, 1.807, 3.136], [1.564, 0.903, 3.763], [1.564, 0.903, 0.627], [-0.0, 1.807, 6.271], [-0.0, 1.807, 8.153], [1.564, 0.903, 8.78], [1.564, 0.903, 5.644], [-1.564, 4.516, 1.254], [-1.564, 4.516, 3.136], [-0.0, 3.613, 3.763], [-0.0, 3.613, 0.627], [-1.564, 4.516, 6.271], [-1.564, 4.516, 8.153], [-0.0, 3.613, 8.78], [-0.0, 3.613, 5.644], [3.129, 1.807, 1.254], [3.129, 1.807, 3.136], [4.694, 0.903, 3.763], [4.694, 0.903, 0.627], [3.129, 1.807, 6.271], [3.129, 1.807, 8.153], [4.694, 0.903, 8.78], [4.694, 0.903, 5.644], [1.564, 4.516, 1.254], [1.564, 4.516, 3.136], [3.129, 3.613, 3.763], [3.129, 3.613, 0.627], [1.564, 4.516, 6.271], [1.564, 4.516, 8.153], [3.129, 3.613, 8.78], [3.129, 3.613, 5.644]]}, "structure_after_relaxing": {"cell_A": [[6.258, 0.0, 0.0], [-3.129, 5.42, 0.0], [0.0, 0.0, 10.046]], "symbols": ["In", "N", "Al", "N", "Al", "N", "Al", "N", "Al", "N", "Al", "N", "Al", "N", "Al", "N", "Al", "N", "Al", "N", "Al", "N", "Al", "N", "Al", "N", "Al", "N", "Al", "N", "Al", "N"], "positions_A": [[-0.0, 1.807, 1.265], [-0.0, 1.807, 3.382], [1.584, 0.892, 3.807], [1.687, 0.832, 0.563], [0.0, 1.807, 6.256], [-0.0, 1.807, 8.177], [1.581, 0.894, 8.73], [1.577, 0.896, 5.699], [-1.554, 4.523, 1.228], [-1.559, 4.52, 3.152], [0.0, 3.635, 3.807], [0.0, 3.755, 0.563], [-1.573, 4.511, 6.268], [-1.578, 4.509, 8.155], [0.0, 3.632, 8.73], [-0.0, 3.628, 5.699], [3.129, 1.794, 1.228], [3.129, 1.8, 3.152], [4.674, 0.892, 3.807], [4.571, 0.832, 0.563], [3.129, 1.816, 6.268], [3.129, 1.822, 8.155], [4.677, 0.894, 8.73], [4.681, 0.896, 5.699], [1.554, 4.523, 1.228], [1.559, 4.52, 3.152], [3.129, 3.613, 3.739], [3.129, 3.613, 0.65], [1.573, 4.511, 6.268], [1.578, 4.509, 8.155], [3.129, 3.613, 8.772], [3.129, 3.613, 5.645]]}}, "second_layer": {"material": "Al0.75Ga0.25N", "cell": "one special quasirandom structure of 32 atoms", "unstrained_a_by_Vegards_law_A": 3.122, "mean_strain_in_plane_percent": 0.22, "strain_along_growth_axis_percent": 0.02, "mean_tensile_stress_in_plane_GPa": 1.3, "mean_bond_lengths_A": {"Al–N": 1.893, "Ga–N": 1.944}, "band_gap_eV": {"HSE06": 4.877, "HSE06 with spin–orbit coupling": 4.876}, "HSE06_valleys_above_conduction_edge_eV": {"Γ": [0.0], "U": [1.14, 1.15, 1.14], "K": [1.44], "M": [1.92, 1.94, 1.92]}, "r2SCAN_splitting_of_top_two_valence_bands_by_strain_and_the_cells_low_symmetry_eV": 0.116, "structure_before_relaxing": {"cell_A": [[6.258, 0.0, 0.0], [-3.129, 5.42, 0.0], [0.0, 0.0, 10.033]], "symbols": ["Al", "N", "Al", "N", "Al", "N", "Ga", "N", "Al", "N", "Ga", "N", "Al", "N", "Al", "N", "Al", "N", "Al", "N", "Al", "N", "Ga", "N", "Al", "N", "Al", "N", "Ga", "N", "Al", "N"], "positions_A": [[-0.0, 1.807, 1.254], [-0.0, 1.807, 3.135], [1.564, 0.903, 3.762], [1.564, 0.903, 0.627], [-0.0, 1.807, 6.27], [-0.0, 1.807, 8.151], [1.564, 0.903, 8.778], [1.564, 0.903, 5.643], [-1.564, 4.516, 1.254], [-1.564, 4.516, 3.135], [-0.0, 3.613, 3.762], [-0.0, 3.613, 0.627], [-1.564, 4.516, 6.27], [-1.564, 4.516, 8.151], [-0.0, 3.613, 8.778], [-0.0, 3.613, 5.643], [3.129, 1.807, 1.254], [3.129, 1.807, 3.135], [4.694, 0.903, 3.762], [4.694, 0.903, 0.627], [3.129, 1.807, 6.27], [3.129, 1.807, 8.151], [4.694, 0.903, 8.778], [4.694, 0.903, 5.643], [1.564, 4.516, 1.254], [1.564, 4.516, 3.135], [3.129, 3.613, 3.762], [3.129, 3.613, 0.627], [1.564, 4.516, 6.27], [1.564, 4.516, 8.151], [3.129, 3.613, 8.778], [3.129, 3.613, 5.643]]}, "structure_after_relaxing": {"cell_A": [[6.258, 0.0, 0.0], [-3.129, 5.42, 0.0], [0.0, 0.0, 10.048]], "symbols": ["Al", "N", "Al", "N", "Al", "N", "Ga", "N", "Al", "N", "Ga", "N", "Al", "N", "Al", "N", "Al", "N", "Al", "N", "Al", "N", "Ga", "N", "Al", "N", "Al", "N", "Ga", "N", "Al", "N"], "positions_A": [[0.001, 1.809, 1.253], [0.003, 1.767, 3.142], [1.564, 0.901, 3.752], [1.567, 0.906, 0.691], [0.001, 1.801, 6.253], [-0.001, 1.844, 8.145], [1.567, 0.906, 8.782], [1.564, 0.899, 5.662], [-1.567, 4.513, 1.241], [-1.6, 4.537, 3.132], [-0.003, 3.614, 3.748], [-0.003, 3.61, 0.647], [-1.57, 4.517, 6.265], [-1.567, 4.478, 8.168], [-0.006, 3.611, 8.787], [-0.033, 3.596, 5.693], [3.127, 1.812, 1.264], [3.126, 1.807, 3.164], [4.693, 0.903, 3.74], [4.69, 0.908, 0.703], [3.129, 1.808, 6.239], [3.129, 1.848, 8.133], [4.69, 0.914, 8.796], [4.695, 0.939, 5.639], [1.567, 4.511, 1.238], [1.599, 4.532, 3.136], [3.131, 3.613, 3.743], [3.132, 3.607, 0.644], [1.572, 4.516, 6.271], [1.566, 4.48, 8.227], [3.134, 3.61, 8.79], [3.165, 3.596, 5.635]]}}, "superlattice_before_relaxing": {"cell_A": [[6.258, 0.0, 0.0], [-3.129, 5.42, 0.0], [0.0, 0.0, 30.141]], "symbols": ["In", "N", "Al", "N", "Al", "N", "Al", "N", "Al", "N", "Al", "N", "Al", "N", "Al", "N", "Al", "N", "Al", "N", "Al", "N", "Al", "N", "Al", "N", "Al", "N", "Al", "N", "Al", "N", "In", "N", "Al", "N", "Al", "N", "Al", "N", "Al", "N", "Al", "N", "Al", "N", "Al", "N", "Al", "N", "Al", "N", "Al", "N", "Ga", "N", "Al", "N", "Ga", "N", "Al", "N", "Al", "N", "Al", "N", "Al", "N", "Al", "N", "Ga", "N", "Al", "N", "Al", "N", "Ga", "N", "Al", "N", "Al", "N", "Al", "N", "Al", "N", "Ga", "N", "Al", "N", "Al", "N", "Al", "N", "Al", "N"], "positions_A": [[-0.0, 1.807, 1.265], [-0.0, 1.807, 3.382], [1.584, 0.892, 3.807], [1.687, 0.832, 0.563], [-0.0, 1.807, 6.256], [-0.0, 1.807, 8.177], [1.581, 0.894, 8.73], [1.577, 0.896, 5.699], [-1.554, 4.523, 1.228], [-1.559, 4.52, 3.152], [0.0, 3.635, 3.807], [-0.0, 3.755, 0.563], [-1.573, 4.511, 6.268], [-1.578, 4.509, 8.155], [0.0, 3.632, 8.73], [0.0, 3.628, 5.699], [3.129, 1.794, 1.228], [3.129, 1.8, 3.152], [4.674, 0.892, 3.807], [4.571, 0.832, 0.563], [3.129, 1.816, 6.268], [3.129, 1.822, 8.155], [4.677, 0.894, 8.73], [4.681, 0.896, 5.699], [1.554, 4.523, 1.228], [1.559, 4.52, 3.152], [3.129, 3.613, 3.739], [3.129, 3.613, 0.65], [1.573, 4.511, 6.268], [1.578, 4.509, 8.155], [3.129, 3.613, 8.772], [3.129, 3.613, 5.645], [-0.0, 1.807, 11.311], [-0.0, 1.807, 13.428], [1.584, 0.892, 13.853], [1.687, 0.832, 10.609], [-1.554, 4.523, 11.274], [-1.559, 4.52, 13.198], [0.0, 3.635, 13.853], [-0.0, 3.755, 10.609], [3.129, 1.794, 11.274], [3.129, 1.8, 13.198], [4.674, 0.892, 13.853], [4.571, 0.832, 10.609], [1.554, 4.523, 11.274], [1.559, 4.52, 13.198], [3.129, 3.613, 13.786], [3.129, 3.613, 10.696], [0.001, 1.809, 16.322], [0.003, 1.767, 18.211], [1.564, 0.901, 18.821], [1.567, 0.906, 15.761], [0.001, 1.801, 21.322], [-0.001, 1.844, 23.214], [1.567, 0.906, 23.851], [1.564, 0.899, 20.731], [-1.567, 4.513, 16.31], [-1.6, 4.537, 18.201], [-0.003, 3.614, 18.817], [-0.003, 3.61, 15.717], [-1.57, 4.517, 21.334], [-1.567, 4.478, 23.237], [-0.006, 3.611, 23.856], [-0.033, 3.596, 20.762], [3.127, 1.812, 16.333], [3.126, 1.807, 18.233], [4.693, 0.903, 18.809], [4.69, 0.908, 15.772], [3.129, 1.808, 21.308], [3.129, 1.848, 23.203], [4.69, 0.914, 23.865], [4.695, 0.939, 20.708], [1.567, 4.511, 16.307], [1.599, 4.532, 18.205], [3.131, 3.613, 18.813], [3.132, 3.607, 15.713], [1.572, 4.516, 21.34], [1.566, 4.48, 23.296], [3.134, 3.61, 23.859], [3.165, 3.596, 20.705], [0.001, 1.809, 26.37], [0.003, 1.767, 28.259], [1.564, 0.901, 28.869], [1.567, 0.906, 25.809], [-1.567, 4.513, 26.358], [-1.6, 4.537, 28.249], [-0.003, 3.614, 28.865], [-0.003, 3.61, 25.765], [3.127, 1.812, 26.381], [3.126, 1.807, 28.281], [4.693, 0.903, 28.857], [4.69, 0.908, 25.82], [1.567, 4.511, 26.355], [1.599, 4.532, 28.253], [3.131, 3.613, 28.861], [3.132, 3.607, 25.761]]}, "superlattice_after_relaxing": {"cell_A": [[6.258, 0.0, 0.0], [-3.129, 5.42, 0.0], [0.0, 0.0, 30.141]], "symbols": ["In", "N", "Al", "N", "Al", "N", "Al", "N", "Al", "N", "Al", "N", "Al", "N", "Al", "N", "Al", "N", "Al", "N", "Al", "N", "Al", "N", "Al", "N", "Al", "N", "Al", "N", "Al", "N", "In", "N", "Al", "N", "Al", "N", "Al", "N", "Al", "N", "Al", "N", "Al", "N", "Al", "N", "Al", "N", "Al", "N", "Al", "N", "Ga", "N", "Al", "N", "Ga", "N", "Al", "N", "Al", "N", "Al", "N", "Al", "N", "Al", "N", "Ga", "N", "Al", "N", "Al", "N", "Ga", "N", "Al", "N", "Al", "N", "Al", "N", "Al", "N", "Ga", "N", "Al", "N", "Al", "N", "Al", "N", "Al", "N"], "positions_A": [[-0.0, 1.793, 1.278], [-0.0, 1.806, 3.395], [1.584, 0.894, 3.821], [1.689, 0.827, 0.568], [-0.0, 1.807, 6.267], [-0.0, 1.807, 8.187], [1.581, 0.894, 8.74], [1.577, 0.897, 5.711], [-1.562, 4.525, 1.25], [-1.563, 4.523, 3.17], [-0.0, 3.637, 3.816], [0.0, 3.755, 0.635], [-1.572, 4.512, 6.279], [-1.578, 4.509, 8.164], [-0.0, 3.633, 8.74], [-0.0, 3.628, 5.708], [3.129, 1.792, 1.234], [3.129, 1.8, 3.162], [4.674, 0.894, 3.822], [4.568, 0.827, 0.566], [3.129, 1.816, 6.282], [3.129, 1.821, 8.165], [4.677, 0.894, 8.74], [4.68, 0.897, 5.711], [1.562, 4.525, 1.25], [1.563, 4.523, 3.17], [3.129, 3.613, 3.757], [3.129, 3.612, 0.654], [1.572, 4.512, 6.279], [1.577, 4.509, 8.164], [3.129, 3.613, 8.781], [3.129, 3.612, 5.659], [-0.0, 1.807, 11.319], [-0.001, 1.806, 13.436], [1.586, 0.891, 13.855], [1.687, 0.832, 10.618], [-1.554, 4.522, 11.282], [-1.56, 4.518, 13.205], [-0.0, 3.636, 13.861], [-0.0, 3.756, 10.618], [3.129, 1.794, 11.28], [3.129, 1.801, 13.201], [4.671, 0.891, 13.856], [4.57, 0.832, 10.617], [1.554, 4.523, 11.282], [1.559, 4.518, 13.205], [3.129, 3.611, 13.797], [3.129, 3.613, 10.703], [0.001, 1.801, 16.287], [0.002, 1.764, 18.188], [1.562, 0.903, 18.811], [1.582, 0.895, 15.74], [0.001, 1.803, 21.312], [0.0, 1.846, 23.203], [1.566, 0.907, 23.84], [1.564, 0.901, 20.72], [-1.57, 4.517, 16.32], [-1.603, 4.537, 18.204], [-0.003, 3.609, 18.806], [0.0, 3.629, 15.75], [-1.569, 4.519, 21.323], [-1.565, 4.48, 23.225], [-0.006, 3.611, 23.846], [-0.034, 3.596, 20.753], [3.128, 1.808, 16.328], [3.127, 1.808, 18.227], [4.695, 0.907, 18.802], [4.676, 0.895, 15.744], [3.129, 1.808, 21.298], [3.129, 1.847, 23.191], [4.692, 0.915, 23.851], [4.696, 0.942, 20.7], [1.57, 4.516, 16.324], [1.602, 4.533, 18.212], [3.132, 3.611, 18.813], [3.128, 3.61, 15.707], [1.57, 4.518, 21.327], [1.565, 4.481, 23.284], [3.135, 3.61, 23.839], [3.165, 3.597, 20.702], [0.001, 1.81, 26.37], [0.001, 1.769, 28.271], [1.584, 0.891, 28.83], [1.565, 0.907, 25.801], [-1.572, 4.509, 26.338], [-1.609, 4.527, 28.225], [0.001, 3.635, 28.844], [-0.003, 3.609, 25.753], [3.129, 1.819, 26.358], [3.128, 1.819, 28.251], [4.674, 0.891, 28.827], [4.693, 0.91, 25.808], [1.572, 4.508, 26.331], [1.609, 4.526, 28.221], [3.129, 3.612, 28.863], [3.132, 3.608, 25.733]]}, "run_times": ["r²SCAN+rVV10 relaxation of a strained layer in VASP, 2 runs (32 atoms): 777 to 1,065 s each on 16 vCPUs (AMD EPYC, Intel Xeon).", "r²SCAN and HSE06 levels of a strained layer in VASP, 2 runs (32 atoms): 800 to 823 s each on 16 vCPUs (AMD EPYC, Intel Xeon).", "r²SCAN levels of a strained layer, without and with spin–orbit coupling, in VASP, 2 runs (32 atoms): 430 to 739 s each on 16 vCPUs (AMD EPYC).", "r²SCAN relaxation of the superlattice in VASP, 2 runs (96 atoms): 1,246 to 1,610 s each on 60 vCPUs (AMD EPYC)."]}